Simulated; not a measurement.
{"formula": "C15H13N3O2", "space_group": "P-1", "property": "band gap under pressure", "method": {"name": "r²SCAN+rVV10, from cells of slightly less and more volume with the shape and atoms relaxed, at 0 K", "program": "dft", "known_error": "In our tests of r²SCAN on nine mostly stiff crystals without moments, the gap's dE/d ln V was on average 1.0 eV from the measured one and its dE/dP 7 meV per GPa, though a soft crystal's error per GPa can be many times that."}, "notes": ["Its molecules, chains or layers are only weakly bound to one another, so the modulus, and any slope per GPa, is rough.", "The remaining notes are on the crystal's structure and ground state.", "In a crystal of molecules, the gap in r²SCAN+rVV10 was typically 35 to 45% narrower than by G₀W₀ in our tests."], "caution": "Some of these results are doubtful; see the notes after them.", "values": {"gap_slope_with_pressure_meV_per_GPa": -55.2, "gap_slope_with_log_volume_eV": 0.62, "least_direct_gap_slope_with_log_volume_eV": 0.6, "hydrostatic_bulk_modulus_GPa": 11.2}, "structure": {"cell": {"a": 6.506, "b": 8.821, "c": 11.244, "alpha": 103.58, "beta": 102.76, "gamma": 93.43}, "sites": [["C", "2i", 0.0089, 0.4565, 0.2992], ["C", "2i", 0.1402, 0.7668, 0.8735], ["C", "2i", 0.2043, 0.0106, 0.881], ["C", "2i", 0.2306, 0.7718, 0.1001], ["C", "2i", 0.2288, 0.1537, 0.8511], ["C", "2i", 0.2407, 0.8956, 0.4136], ["C", "2i", 0.2514, 0.0051, 0.008], ["C", "2i", 0.2784, 0.8507, 0.5264], ["C", "2i", 0.3002, 0.2886, 0.9492], ["C", "2i", 0.3208, 0.1383, 0.1064], ["C", "2i", 0.34, 0.8256, 0.3213], ["C", "2i", 0.3445, 0.2809, 0.0746], ["C", "2i", 0.4169, 0.7398, 0.5458], ["C", "2i", 0.4804, 0.7161, 0.3392], ["C", "2i", 0.4803, 0.3254, 0.5468], ["H", "2i", 0.0326, 0.5836, 0.3158], ["H", "2i", 0.0563, 0.5546, 0.8966], ["H", "2i", 0.0924, 0.5757, 0.6431], ["H", "2i", 0.1626, 0.4141, 0.3271], ["H", "2i", 0.1376, 0.9842, 0.3962], ["H", "2i", 0.1922, 0.1586, 0.7533], ["H", "2i", 0.2007, 0.9001, 0.6], ["H", "2i", 0.3204, 0.402, 0.9288], ["H", "2i", 0.3539, 0.1326, 0.2034], ["H", "2i", 0.37, 0.4101, 0.5312], ["H", "2i", 0.3963, 0.3884, 0.149], ["H", "2i", 0.4442, 0.705, 0.6337], ["H", "2i", 0.4447, 0.3362, 0.7348], ["O", "2i", 0.1882, 0.6323, 0.0863], ["O", "2i", 0.303, 0.8783, 0.2116], ["N", "2i", 0.09, 0.6108, 0.8332], ["N", "2i", 0.1355, 0.863, 0.8004], ["N", "2i", 0.2102, 0.8445, 0.003]], "relaxed_in": "r²SCAN+rVV10", "starting_structure": "a measured one from the Crystallography Open Database"}, "ground_state": {"method": "r²SCAN+rVV10", "program": "dft", "energy_above_hull_meV_per_atom": 199, "band_gap_eV": 3.22, "magnetic_order": "none"}, "notes_on_the_results": {"notes": ["With 2% less and more volume (steps of 0.02 in ln V), and the shape and atoms relaxed, the pressure changes by +0.24 and −0.20 GPa, which is a bulk modulus of 11.2 GPa. Each 1% of volume changes a by 0.53%, b by 0.21% and c by 0.20%, and the angles too.", "The r²SCAN+rVV10 gap changes by −12 meV when squeezed and by +12 meV when stretched, so dE/d ln V is 0.62 eV and dE/dP is −55.2 meV per GPa.", "The least direct gap changes by −12 meV when squeezed and by +12 meV when stretched, so its dE/d ln V is 0.60 eV and its dE/dP is −53.2 meV per GPa.", "A slope of under 1 eV in the volume is within the method's error, so even its sign is unsure."]}, "run_times": {"this_property": ["r²SCAN+rVV10 relaxation in a fixed cell, 9 runs (66 atoms, 72 k-points): from 53 s (4 steps) to 3.2 min (9 steps) on 16 vCPUs, summing to 17 min.", "r²SCAN+rVV10 single point with band energies, 3 runs (66 atoms, 16 k-points, bands at 42 k-points): 17 to 38 s each on 16 vCPUs (Intel Xeon), summing to 73 s.", "Together these used 5.0 vCPU-hours."]}}